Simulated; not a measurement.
{"formula": "AgAuSnSe4", "space_group": "Imma", "property": "relaxed structure and formation energy", "method": {"name": "r²SCAN+rVV10", "program": "dft"}, "notes": ["A learned potential took the relaxation's first steps, and DFT finished it. No distortion of lower symmetry was looked for, except any that an order of spins or orbitals brings, so the crystal may be unstable against one.", "The values with spin–orbit coupling rest on a further run, with no atom moved. All the others leave it out.", "The hull is built from a list of measured and predicted phases of these elements, in the same method. Most of those were relaxed by a learned potential and then loosely by DFT, which in a few left the potential's cell as it was.", "In our tests the cohesive energies of 22 transition metals missed by 0.4 eV per atom on average, and a compound carries its elements' errors in proportion.", "The states at the Fermi level are averaged over about 0.1 eV.", "A label such as Se1 counts that element's sites, in the structure's order.", "The formation energy is relative to fcc Ag, fcc Au, grey Sn and trigonal Se.", "Our list of phases has no other structure of this formula, so none was compared."], "values": {"formation_energy_eV_per_atom": -0.166, "energy_above_hull_meV_per_atom": 88, "cohesive_energy_eV_per_atom": 3.2, "band_gap_eV": 0.0, "states_at_fermi_level_per_eV_per_atom": 0.28, "unenhanced_sommerfeld_coefficient_mJ_per_K2_per_mol_of_atoms": 0.66, "density_g_per_cm3": 7.14, "volume_Å3_per_atom": 24.56, "magnetic_order": "none", "formation_energy_with_spin_orbit_eV_per_atom": -0.166, "band_gap_with_spin_orbit_eV": 0.0, "states_at_fermi_level_with_spin_orbit_per_eV_per_atom": 0.28, "dimensions_of_bonding": 3, "is_polar": false, "nearest_neighbours_Å": {"Ag–Se": 2.55, "Au–Se": 2.56, "Sn–Se": 2.63}, "neighbours": {"Ag": "4 Se (2 at 2.55 and 2 at 2.64 Å) [AgSe₄ tetrahedron, angles 104 to 127°]", "Au": "6 Se (2 at 2.56 and 4 at 2.71 Å) [AuSe₆ octahedron, angles 83 to 97°]", "Sn": "6 Se (2 at 2.63 and 4 at 2.77 Å) [SnSe₆ octahedron, angles 85 to 95°]", "Se1": "1 Au at 2.56 Å, 1 Ag at 2.64 Å and 2 Sn at 2.77 Å", "Se2": "1 Ag at 2.55 Å, 1 Sn at 2.63 Å and 2 Au at 2.71 Å"}, "shortest_distances_of_other_pairs_Å": {"Au–Sn": 3.88}, "lowest_mixture_of_other_formulas": [{"formula": "AgAuSe2", "space_group": "C2/m", "share_of_atoms": 0.571, "formation_energy_eV_per_atom": -0.112, "structure_is_from": "Alexandria"}, {"formula": "SnSe2", "space_group": "P-3m1", "share_of_atoms": 0.429, "formation_energy_eV_per_atom": -0.443, "structure_is_from": "the Materials Project"}], "energy_above_that_mixture_meV_per_atom": 88}, "structure": {"cell": {"a": 8.148, "b": 8.134, "c": 10.379}, "sites": [["Ag", "4e", 0, 0.25, 0.6116], ["Au", "4a", 0, 0, 0], ["Sn", "4c", 0.25, 0.25, 0.25], ["Se", "8h", 0, 0.019, 0.2462], ["Se", "8i", 0.22, 0.25, -0.0027]], "relaxed_in": "r²SCAN+rVV10", "before_relaxation": {"source": "a calculated one from the Alexandria database", "space_group": "Imma", "cell": {"a": 8.204, "b": 8.234, "c": 10.674}, "sites": [["Ag", "4e", 0, 0.25, 0.613], ["Au", "4a", 0, 0, 0], ["Sn", "4c", 0.25, 0.25, 0.25], ["Se", "8h", 0, 0.018, 0.2434], ["Se", "8i", 0.221, 0.25, 0.0002]]}}, "notes_on_the_results": {"notes": ["Through its 4 Se, Ag shares corners with 6 Au and 6 Sn. Through its 6 Se, Au shares edges with 2 Au and 4 Sn, and corners with 6 Ag. Through its 6 Se, Sn shares edges with 4 Au and 2 Sn, and corners with 6 Ag.", "No lower state came from starting with parallel or opposed spins.", "Its electrons could fill whole bands, but these overlap the next by at least 0.83 eV."], "on_the_method": {"known_error": "On compounds with a large volume per atom in our tests, it missed measured formation enthalpies by 0.06 eV per atom and volumes by 1.7% on average. Its competing phases and elements may have used any of our builds. Put on one zero, their energies agreed within 0.13 meV per atom in nine of ten, but about one magnetic run in fifty ended in another state."}}, "run_times": {"relaxation_and_ground_state": ["The learned potential PET-MAD, first guess at the structure, which DFT may not use (14 atoms): 16 s on 4 vCPUs (Intel Xeon).", "r²SCAN+rVV10 single point, 3 runs (14 atoms): from 20 s (108 k-points, light settings) to 22 s (3×3×3 k-mesh, spin-polarised) on 4 vCPUs (Intel Xeon), summing to 63 s.", "r²SCAN+rVV10 single point, 8 runs: from 6 s (14 atoms, 108 k-points, spin-polarised, light settings) to 37 s (28 atoms, 54 k-points, spin-polarised, light settings) on 16 vCPUs, summing to 2.7 min.", "r²SCAN+rVV10 relaxation (14 atoms, 5×5×5 k-mesh, 7 steps): 11 s on 16 vCPUs (AMD EPYC).", "r²SCAN+rVV10 single point with band energies, 4 runs (14 atoms, 5×5×5 k-mesh): from 5 s (bands at 11 k-points) to 26 s (bands at 373 k-points) on 16 vCPUs, summing to 49 s.", "r²SCAN+rVV10 single point with density of states (14 atoms, 4×4×4 k-mesh, 8×8×8 k-mesh for the density of states): 17 s on 16 vCPUs (Intel Xeon).", "r²SCAN+rVV10+SOC single point with density of states (14 atoms, 4×4×4 k-mesh, 8×8×8 k-mesh for the density of states): 28 s on 16 vCPUs (AMD EPYC).", "Together these used 76 vCPU-minutes."]}}